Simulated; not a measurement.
{"formula": "Sc3HfZr4", "space_group": "Pmm2", "property": "electric field gradients and quadrupole couplings", "method": {"name": "r²SCAN", "program": "dft", "known_error": "In our tests on 74 crystals, 83 quadrupole couplings of various elements lay typically 10% from the measured ones, and within 25% four times in five, though small ones can be far off."}, "notes": ["The gradients are for atoms at rest. Vzz is the tensor's principal value of largest size. A coupling is the size of eQVzz/h, for the isotope's tabulated quadrupole moment Q (Stone, IAEA, INDC(NDS)-0833, 2021). A site's number counts its element's sites in the structure's order.", "Spin–orbit coupling is left out, which can move the gradients at and beside Hf. In our tests it moved some heavy elements' by next to nothing, and Bi's in Bi₂Se₃ by over half."], "caution": "Some of these results are doubtful; see the notes after them.", "structure": {"cell": {"a": 3.196, "b": 4.973, "c": 11.786}, "sites": [["Sc", "1a", 0, 0, 0], ["Sc", "1b", 0, 0.5, 0.1308], ["Sc", "1c", 0.5, 0, 0.5018], ["Hf", "1d", 0.5, 0.5, 0.6306], ["Zr", "1a", 0, 0, 0.7415], ["Zr", "1b", 0, 0.5, 0.3915], ["Zr", "1c", 0.5, 0, 0.2426], ["Zr", "1d", 0.5, 0.5, 0.8825]], "relaxed_in": "r²SCAN", "starting_structure": "a calculated one from the Alexandria database"}, "values": {"sites": {"Sc1": {"Vzz_1e21_V_per_m2": 0.51, "asymmetry": 0.56, "Vzz_axis": "along b", "isotope": "45Sc", "quadrupole_coupling_size_MHz": 2.7, "highest_NQR_line_MHz": 0.558}, "Sc2": {"Vzz_1e21_V_per_m2": -0.53, "asymmetry": 0.12, "Vzz_axis": "along a (towards a neighbouring Sc)", "isotope": "45Sc", "quadrupole_coupling_size_MHz": 2.8, "highest_NQR_line_MHz": 0.598}, "Sc3": {"Vzz_1e21_V_per_m2": 0.34, "asymmetry": 0.4, "Vzz_axis": "along a (towards a neighbouring Sc)", "isotope": "45Sc", "quadrupole_coupling_size_MHz": 1.82, "highest_NQR_line_MHz": 0.382}, "Hf": {"Vzz_1e21_V_per_m2": -11.7, "asymmetry": 0.35, "isotope": "177Hf", "quadrupole_coupling_size_MHz": 955, "highest_NQR_line_MHz": 202}, "Zr1": {"Vzz_1e21_V_per_m2": 8.08, "asymmetry": 0.82, "isotope": "91Zr", "quadrupole_coupling_size_MHz": 34.4, "highest_NQR_line_MHz": 9.37}, "Zr2": {"Vzz_1e21_V_per_m2": -6.98, "asymmetry": 0.33, "isotope": "91Zr", "quadrupole_coupling_size_MHz": 29.7, "highest_NQR_line_MHz": 8.73}, "Zr3": {"Vzz_1e21_V_per_m2": -6.51, "asymmetry": 0.53, "isotope": "91Zr", "quadrupole_coupling_size_MHz": 27.7, "highest_NQR_line_MHz": 7.91}, "Zr4": {"Vzz_1e21_V_per_m2": -6.95, "asymmetry": 0.77, "isotope": "91Zr", "quadrupole_coupling_size_MHz": 29.6, "highest_NQR_line_MHz": 8.13}}}, "ground_state": {"method": "r²SCAN", "program": "dft", "energy_above_hull_meV_per_atom": 75, "magnetic_order": "none"}, "notes_on_the_results": {"notes": ["At Hf, Zr1, Zr2, Zr3 and Zr4, a coarser mesh of k-points may change the gradient by up to a quarter, or by 0.04 × 10²¹ V/m² where it is small.", "Where the asymmetry is near 1, Vzz's sign and axis say little."]}, "run_times": {"this_property": ["r²SCAN single point with electric field gradients, 2 runs (8 atoms): 15 s (1,008 k-points) and 79 s (2,040 k-points) on 16 vCPUs."]}}